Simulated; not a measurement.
{"formula": "Au5Zn2", "space_group": "C2/c", "property": "orbital make-up of the electronic states", "method": {"name": "r²SCAN, with Löwdin's projections of the states", "program": "our DFT code", "known_error": "In our tests on 61 crystals, our DFT code and VASP agreed within 0.05 eV on a centre and 1 point on a share nine times in ten, but another choice of orbitals often changes a share by 10 to 60% of itself, and typically moves a centre by 0.1 eV, or by 0.3 for an early metal's d and 0.7 for a metal's p."}, "notes": ["Our DFT code projects the states on free atoms' orbitals, made orthogonal by Löwdin's method, and our own script averages over energy, so counts and shares are approximate.", "A shell's centre is the mean energy of the middle 80% of its filled states, over all its element's atoms, and its marks are the means around their 10% and 90% points. Its count includes its share of the bonds, so a formally empty shell has one too.", "In our tests against measurement (in arXiv:1505.05245 and arXiv:2007.11150), r²SCAN put the d states of Zn and Cd 1.6 to 3.2 eV too high.", "Energies are from the Fermi level, and states are counted down to −12 eV, or −17 for Zn 3d. A shell may have gaps between its marks, so its centre is a mean and needn't be a level. Weight in a distant band can pull a mark far out, and the centre too.", "Densities of states are of both spins, and are converged to about 5%, except beside narrow peaks and in dips. Those at the Fermi level are averaged over about 0.1 eV, so beside a steep edge they take in its tail.", "These states are calculated without spin–orbit coupling, which would split Au 5d."], "caution": "Some of these results are doubtful; see the notes after them.", "structure": {"cell": {"a": 12.861, "b": 4.922, "c": 7.365, "beta": 94.02}, "sites": [["Au", "4e", 0, 0.2343, 0.25], ["Au", "8f", 0.1229, 0.1751, 0.9486], ["Au", "8f", 0.2184, 0.3462, 0.3192], ["Zn", "8f", 0.0828, 0.3191, 0.5964]], "relaxed_in": "r²SCAN", "starting_structure": "a calculated one from the Alexandria database"}, "values": {"filled_shells": {"Au 5d": {"electrons_per_atom": 9.8, "centre_eV": -4.67, "lower_mark_eV": -6.7, "upper_mark_eV": -2.9}, "Zn 3d": {"electrons_per_atom": 10.0, "centre_eV": -7.77, "lower_mark_eV": -8.1, "upper_mark_eV": -6.6}}, "states_at_the_fermi_level_per_eV_per_atom": 0.23, "mean_states_per_eV_per_atom_in_ranges_from_the_fermi_level": {"−1.5 to 0 eV": 0.28, "−0.3 to 0 eV": 0.24, "0 to 0.3 eV": 0.24, "0 to 1.5 eV": 0.26}, "shares_at_the_fermi_level_percent": {"Au 5d": 19, "Zn 3d": 1, "the rest": 81}, "states_at_the_fermi_level_per_eV_per_atom_of_its_element": {"Au 5d": 0.061, "Zn 3d": 0.005}}, "ground_state": {"method": "r²SCAN", "program": "our DFT code", "energy_above_hull_meV_per_atom": 17, "magnetic_order": "none"}, "notes_on_the_results": {"notes": ["Within 1.5 eV of the Fermi level the density of states, per eV and atom and averaged over about 0.1 eV, is highest (0.31) at −1.15 eV. Within 1.5 eV of the Fermi level it is lowest (0.23) at the Fermi level.", "The rest of the states lies in shells that aren't named, such as most elements' outer s, or in no orbital, as between the atoms. At the Fermi level it is so large that the named shells are a poor description. Most metals' empty p shells aren't projected on, so their neighbours' counts and shares take in part of that weight."]}, "run_times": {"this_property": ["Our DFT code, r²SCAN single point with density of states (14 atoms, 320 k-points, 1,764-point k-mesh for the density of states): 1.8 min on 16 vCPUs (AMD EPYC)."]}}